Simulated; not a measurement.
{"formula": "CaPdZnGa2", "space_group": "I-4m2", "property": "relaxed structure and formation energy", "method": {"name": "r²SCAN", "program": "dft", "known_error": "On alloys and other crystals with few anions or none in our tests, it missed measured formation enthalpies by 0.05 eV per atom and volumes by 1.5% on average. Its competing phases and elements may have used any of our builds. Put on one zero, their energies agreed within 0.13 meV per atom in nine of ten, but about one magnetic run in fifty ended in another state."}, "notes": ["A learned potential took the relaxation's first steps, and DFT finished it. No distortion of lower symmetry was looked for, except any that an order of spins or orbitals brings, so the crystal may be unstable against one.", "The hull is built from a list of measured and predicted phases of these elements, in the same method. Most of those were relaxed by a learned potential and then loosely by DFT, which in a few left the potential's cell as it was.", "In our tests the cohesive energies of 22 transition metals missed by 0.4 eV per atom on average, and a compound carries its elements' errors in proportion.", "The states at the Fermi level are averaged over about 0.1 eV.", "Our list of phases has no other structure of this formula, so none was compared."], "structure": {"cell": {"a": 4.24, "c": 10.481}, "sites": [["Ca", "2a", 0, 0, 0], ["Pd", "2c", 0, 0.5, 0.25], ["Zn", "2d", 0, 0.5, 0.75], ["Ga", "4e", 0, 0, 0.3797]], "relaxed_in": "r²SCAN", "before_relaxation": {"source": "a calculated one from the Alexandria database", "space_group": "I-4m2", "cell": {"a": 4.269, "c": 10.635}, "sites": [["Ca", "2a", 0, 0, 0], ["Pd", "2c", 0, 0.5, 0.25], ["Zn", "2d", 0, 0.5, 0.75], ["Ga", "4e", 0, 0, 0.3811]]}}, "values": {"formation_energy_eV_per_atom": -0.561, "energy_above_hull_meV_per_atom": 42, "cohesive_energy_eV_per_atom": 3.23, "band_gap_eV": 0.0, "states_at_fermi_level_per_eV_per_atom": 0.44, "unenhanced_sommerfeld_coefficient_mJ_per_K2_per_mol_of_atoms": 1.04, "density_g_per_cm3": 6.19, "volume_Å3_per_atom": 18.84, "magnetic_order": "none", "dimensions_of_bonding": 3, "is_polar": false, "nearest_neighbours_Å": {"Pd–Ga": 2.52, "Zn–Ga": 2.52, "Ca–Ga": 3.25}, "neighbours": {"Ca": "8 Ga at 3.25 Å, 4 Pd at 3.37 Å and 4 Zn at 3.37 Å", "Pd": "4 Ga at 2.52 Å, 4 Zn at 3.00 Å and 4 Ca at 3.37 Å [distorted cuboctahedron]", "Zn": "4 Ga at 2.52 Å, 4 Pd at 3.00 Å and 4 Ca at 3.37 Å [distorted cuboctahedron]", "Ga": "2 Pd at 2.52 Å, 2 Zn at 2.52 Å, 1 Ga at 2.52 Å and 4 Ca at 3.25 Å"}, "lowest_mixture_of_other_formulas": [{"formula": "CaPdGa3", "space_group": "Cmcm", "share_of_atoms": 0.444, "formation_energy_eV_per_atom": -0.653, "structure_is_by_analogy": true}, {"formula": "CaPd2Zn3", "space_group": "P6/mmm", "share_of_atoms": 0.267, "formation_energy_eV_per_atom": -0.596, "structure_is_by_analogy": true}, {"formula": "CaGa2", "space_group": "P6_3/mmc", "share_of_atoms": 0.2, "formation_energy_eV_per_atom": -0.601, "structure_is_from": "the Materials Project"}, {"formula": "PdZn3", "space_group": "I4/mmm", "share_of_atoms": 0.089, "formation_energy_eV_per_atom": -0.376, "structure_is_from": "the Materials Project"}], "energy_above_that_mixture_meV_per_atom": 42}, "notes_on_the_results": {"notes": ["The formation energy is relative to fcc Ca, fcc Pd (ferromagnetic in r²SCAN, unlike the real metal; the moments lower that metal by about 10 meV per Pd atom), hcp Zn and α-Ga.", "No lower state came from starting with parallel spins."]}, "run_times": {"relaxation_and_ground_state": ["The learned potential PET-MAD, first guess at the structure, which DFT may not use (5 atoms): 11 s on 4 vCPUs (AMD EPYC).", "r²SCAN single point, 5 runs (5 atoms): from 5 s (400 k-points, light settings) to 12 s (972 k-points) on 4 vCPUs (AMD EPYC), summing to 45 s.", "r²SCAN relaxation, 2 runs (5 atoms, 5 steps): 13 s (400 k-points) and 14 s (972 k-points) on 4 vCPUs (AMD EPYC).", "r²SCAN single point with band energies (5 atoms, 512 k-points, bands at 210 k-points): 20 s on 4 vCPUs (AMD EPYC).", "Together these used 6.9 vCPU-minutes."]}}